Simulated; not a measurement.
{"series": "A molecule breaks one of a surface atom's bonds (the etchant: HF; the proton's relay: H₂O; the surface: α-cristobalite SiO₂(101) with 4.9 single silanols per nm²; the site: 1; the atom's end groups: F; the atom's bonds to the solid: 3; the kind of bond: one to the solid)", "what_changes": "the atom's replaced neighbours, and where an atom has unlike bonds the one that breaks", "about": "These values are gathered from the members' own records, and the series may have further members that aren't given here. A pair of members is compared in the methods that have both. The methods disagree on it if two put it in opposite orders, each by more than any stated margin, and it's otherwise too close to tell if one is within that margin. Signs are counted likewise. A percentage is null where the mean size is within the margin. Agreement between methods doesn't show that they're right.", "quantities": [{"quantity": "the barrier from the lowest earlier minimum on the surface to the saddle, in eV", "methods_and_checks": ["Plane-wave PAW DFT on slabs in the DFT code, with no zero-point terms. A learned potential proposed the structures, r²SCAN+rVV10 converged them, and any other method is a single point on those. Where 17 saddles from the same search were set against experiments, mostly for small molecules on silicon and metals, r²SCAN+rVV10's energy from the gas was off by 0.38 eV on average (70% of their mean size), and too low in 16. Against seven measured activation energies of eliminations from silanes, halodisilanes and germanes in the gas, r²SCAN+rVV10 with zero-point terms was off by 0.18 eV on average (8%), and missed our mark on the changes between like reactions (0.28 eV off, or about 100% of their mean size). On those molecules ωB97M-V (7%) and CCSD(T) (5%) met our marks. The highest step of one atom's removal didn't predict the measured activation energies of eight whole etches of Si and SiO₂, and missed our mark. Three of those, all by halogens or their atoms, had a stage for which no path to a stable product was found, and the other five were off by 0.8 eV on average (about 80%). RPBE has no dispersion term, so can put a state that dispersion binds, as it does a large adsorbed molecule, far too high. The methods' agreement is therefore also counted without it. A value “on a cluster” is a hybrid's on the slab, corrected to the named method on a cluster that is cut from it, and so isn't independent of that hybrid's."], "members": [{"member": "1 CH₂, bond to *CH₂ (a back bond)", "r²SCAN+rVV10": 2.12, "CCSD(T) on a cluster": 2.46, "HSE06-D3(BJ)": 2.35, "rev-vdW-DF2": 2.24, "RPBE": 2.61, "ωB97M-V": 2.33}, {"member": "1 NH, bond to *NH (a back bond)", "note": "The bond may stay as a dative one, so this is an addition across it.", "r²SCAN+rVV10": 0.94, "CCSD(T) on a cluster": 1.14, "HSE06-D3(BJ)": 1.14, "rev-vdW-DF2": 1.0, "RPBE": 1.44, "ωB97M-V": 1.05}, {"member": "1 S, bond to *O (a back bond)", "r²SCAN+rVV10": 1.14, "CCSD(T) on a cluster": 1.28, "HSE06-D3(BJ)": 1.27, "rev-vdW-DF2": 1.2, "RPBE": 1.51, "ωB97M-V": 1.18}, {"member": "2 CH₂, bond to *CH₂ (a back bond)", "r²SCAN+rVV10": 2.09, "CCSD(T) on a cluster": 2.42, "HSE06-D3(BJ)": 2.31, "rev-vdW-DF2": 2.19, "RPBE": 2.55, "ωB97M-V": 2.27}, {"member": "2 NH, bond to *NH (a back bond)", "note": "The bond may stay as a dative one, so this is an addition across it.", "r²SCAN+rVV10": 0.86, "CCSD(T) on a cluster": 1.03, "HSE06-D3(BJ)": 0.96, "rev-vdW-DF2": 0.84, "RPBE": 1.02, "ωB97M-V": 0.94}, {"member": "3 NH, bond to *NH (a back bond)", "note": "Its own record lists a doubt.", "r²SCAN+rVV10": 1.09, "CCSD(T) on a cluster": 1.3, "HSE06-D3(BJ)": 1.19, "rev-vdW-DF2": 1.03, "RPBE": 1.27, "ωB97M-V": 1.25}, {"member": "none, bond to *O (a back bond)", "note": "Its own record lists a doubt.", "r²SCAN+rVV10": 1.26, "CCSD(T) on a cluster": 1.48, "HSE06-D3(BJ)": 1.47, "rev-vdW-DF2": 1.36, "RPBE": 1.84, "ωB97M-V": 1.37}], "agreement": {"margin": 0.03, "all methods but CCSD(T) on a cluster and RPBE": {"on_each_member's_sign": {"agree": 7, "disagree": 0}, "on_each_pair's_order": {"agree": 18, "disagree": 1, "too_close_to_tell": 2}}, "all methods": {"on_each_member's_sign": {"agree": 7, "disagree": 0}, "on_each_pair's_order": {"agree": 18, "disagree": 2, "too_close_to_tell": 1}}, "HSE06-D3(BJ) against r²SCAN+rVV10": {"on_each_member's_sign": {"agree": 7, "disagree": 0}, "on_each_pair's_order": {"agree": 20, "disagree": 0, "too_close_to_tell": 1}, "mean_difference": 0.17, "mean_absolute_difference_as_percent_of_the_mean_size": 12.5, "mean_absolute_difference_in_changes_between_members_as_percent_of_their_mean_size": 11.4}, "rev-vdW-DF2 against r²SCAN+rVV10": {"on_each_member's_sign": {"agree": 7, "disagree": 0}, "on_each_pair's_order": {"agree": 19, "disagree": 0, "too_close_to_tell": 2}, "mean_difference": 0.0514, "mean_absolute_difference_as_percent_of_the_mean_size": 5.5, "mean_absolute_difference_in_changes_between_members_as_percent_of_their_mean_size": 13.1}, "ωB97M-V against r²SCAN+rVV10": {"on_each_member's_sign": {"agree": 7, "disagree": 0}, "on_each_pair's_order": {"agree": 19, "disagree": 1, "too_close_to_tell": 1}, "mean_difference": 0.127, "mean_absolute_difference_as_percent_of_the_mean_size": 9.4, "mean_absolute_difference_in_changes_between_members_as_percent_of_their_mean_size": 12.2}, "CCSD(T) on a cluster against r²SCAN+rVV10": {"on_each_member's_sign": {"agree": 7, "disagree": 0}, "on_each_pair's_order": {"agree": 19, "disagree": 0, "too_close_to_tell": 2}, "mean_difference": 0.23, "mean_absolute_difference_as_percent_of_the_mean_size": 16.9, "mean_absolute_difference_in_changes_between_members_as_percent_of_their_mean_size": 15.0}, "RPBE against r²SCAN+rVV10": {"on_each_member's_sign": {"agree": 7, "disagree": 0}, "on_each_pair's_order": {"agree": 19, "disagree": 1, "too_close_to_tell": 1}, "mean_difference": 0.391, "mean_absolute_difference_as_percent_of_the_mean_size": 28.8, "mean_absolute_difference_in_changes_between_members_as_percent_of_their_mean_size": 32.3}}}, {"quantity": "the largest rise on the whole way from the reactants to the products, any desorption included, in eV", "methods_and_checks": ["Plane-wave PAW DFT on slabs in the DFT code, with no zero-point terms. A learned potential proposed the structures, r²SCAN+rVV10 converged them, and any other method is a single point on those. Where 17 saddles from the same search were set against experiments, mostly for small molecules on silicon and metals, r²SCAN+rVV10's energy from the gas was off by 0.38 eV on average (70% of their mean size), and too low in 16. Against seven measured activation energies of eliminations from silanes, halodisilanes and germanes in the gas, r²SCAN+rVV10 with zero-point terms was off by 0.18 eV on average (8%), and missed our mark on the changes between like reactions (0.28 eV off, or about 100% of their mean size). On those molecules ωB97M-V (7%) and CCSD(T) (5%) met our marks. The highest step of one atom's removal didn't predict the measured activation energies of eight whole etches of Si and SiO₂, and missed our mark. Three of those, all by halogens or their atoms, had a stage for which no path to a stable product was found, and the other five were off by 0.8 eV on average (about 80%). RPBE has no dispersion term, so can put a state that dispersion binds, as it does a large adsorbed molecule, far too high. The methods' agreement is therefore also counted without it. A value “on a cluster” is a hybrid's on the slab, corrected to the named method on a cluster that is cut from it, and so isn't independent of that hybrid's."], "members": [{"member": "1 CH₂, bond to *CH₂ (a back bond)", "r²SCAN+rVV10": 2.12, "CCSD(T) on a cluster": 2.46, "HSE06-D3(BJ)": 2.35, "rev-vdW-DF2": 2.24, "RPBE": 2.61, "ωB97M-V": 2.33}, {"member": "1 NH, bond to *NH (a back bond)", "note": "The bond may stay as a dative one, so this is an addition across it.", "r²SCAN+rVV10": 0.94, "CCSD(T) on a cluster": 1.14, "HSE06-D3(BJ)": 1.14, "rev-vdW-DF2": 1.0, "RPBE": 1.44, "ωB97M-V": 1.05}, {"member": "1 S, bond to *O (a back bond)", "note": "It includes the relay's own desorption. In r²SCAN+rVV10 its surface after the step lies 0.37 eV above the lowest product found, so a better way to the gas may need up to that much less.", "r²SCAN+rVV10": 1.35, "CCSD(T) on a cluster": 1.28, "HSE06-D3(BJ)": 1.37, "rev-vdW-DF2": 1.34, "RPBE": 1.51, "ωB97M-V": 1.22}, {"member": "2 CH₂, bond to *CH₂ (a back bond)", "r²SCAN+rVV10": 2.09, "CCSD(T) on a cluster": 2.42, "HSE06-D3(BJ)": 2.31, "rev-vdW-DF2": 2.19, "RPBE": 2.55, "ωB97M-V": 2.27}, {"member": "2 NH, bond to *NH (a back bond)", "note": "The bond may stay as a dative one, so this is an addition across it. It includes the relay's own desorption. In r²SCAN+rVV10 its surface after the step lies 0.19 eV above the lowest product found, so a better way to the gas may need up to that much less.", "r²SCAN+rVV10": 0.89, "CCSD(T) on a cluster": 1.03, "HSE06-D3(BJ)": 0.96, "rev-vdW-DF2": 0.87, "RPBE": 1.02, "ωB97M-V": 0.94}, {"member": "3 NH, bond to *NH (a back bond)", "note": "Its own record lists a doubt.", "r²SCAN+rVV10": 1.09, "CCSD(T) on a cluster": 1.3, "HSE06-D3(BJ)": 1.19, "rev-vdW-DF2": 1.03, "RPBE": 1.27, "ωB97M-V": 1.25}, {"member": "none, bond to *O (a back bond)", "note": "Its own record lists a doubt. It includes the relay's own desorption. In r²SCAN+rVV10 its surface after the step lies 0.55 eV above the lowest product found, so a better way to the gas may need up to that much less.", "r²SCAN+rVV10": 1.41, "CCSD(T) on a cluster": 1.48, "HSE06-D3(BJ)": 1.48, "rev-vdW-DF2": 1.46, "RPBE": 1.84, "ωB97M-V": 1.37}], "agreement": {"margin": 0.03, "all methods but CCSD(T) on a cluster and RPBE": {"on_each_member's_sign": {"agree": 7, "disagree": 0}, "on_each_pair's_order": {"agree": 18, "disagree": 0, "too_close_to_tell": 3}}, "all methods": {"on_each_member's_sign": {"agree": 7, "disagree": 0}, "on_each_pair's_order": {"agree": 18, "disagree": 1, "too_close_to_tell": 2}}, "HSE06-D3(BJ) against r²SCAN+rVV10": {"on_each_member's_sign": {"agree": 7, "disagree": 0}, "on_each_pair's_order": {"agree": 20, "disagree": 0, "too_close_to_tell": 1}, "mean_difference": 0.13, "mean_absolute_difference_as_percent_of_the_mean_size": 9.2, "mean_absolute_difference_in_changes_between_members_as_percent_of_their_mean_size": 16.8}, "rev-vdW-DF2 against r²SCAN+rVV10": {"on_each_member's_sign": {"agree": 7, "disagree": 0}, "on_each_pair's_order": {"agree": 19, "disagree": 0, "too_close_to_tell": 2}, "mean_difference": 0.0343, "mean_absolute_difference_as_percent_of_the_mean_size": 4.2, "mean_absolute_difference_in_changes_between_members_as_percent_of_their_mean_size": 13.5}, "ωB97M-V against r²SCAN+rVV10": {"on_each_member's_sign": {"agree": 7, "disagree": 0}, "on_each_pair's_order": {"agree": 19, "disagree": 0, "too_close_to_tell": 2}, "mean_difference": 0.0771, "mean_absolute_difference_as_percent_of_the_mean_size": 8.9, "mean_absolute_difference_in_changes_between_members_as_percent_of_their_mean_size": 24.9}, "CCSD(T) on a cluster against r²SCAN+rVV10": {"on_each_member's_sign": {"agree": 7, "disagree": 0}, "on_each_pair's_order": {"agree": 19, "disagree": 0, "too_close_to_tell": 2}, "mean_difference": 0.174, "mean_absolute_difference_as_percent_of_the_mean_size": 13.8, "mean_absolute_difference_in_changes_between_members_as_percent_of_their_mean_size": 28.8}, "RPBE against r²SCAN+rVV10": {"on_each_member's_sign": {"agree": 7, "disagree": 0}, "on_each_pair's_order": {"agree": 19, "disagree": 1, "too_close_to_tell": 1}, "mean_difference": 0.336, "mean_absolute_difference_as_percent_of_the_mean_size": 23.8, "mean_absolute_difference_in_changes_between_members_as_percent_of_their_mean_size": 32.5}}}, {"quantity": "the saddle's energy from the gas, in eV", "methods_and_checks": ["Plane-wave PAW DFT on slabs in the DFT code, with no zero-point terms. A learned potential proposed the structures, r²SCAN+rVV10 converged them, and any other method is a single point on those. Where 17 saddles from the same search were set against experiments, mostly for small molecules on silicon and metals, r²SCAN+rVV10's energy from the gas was off by 0.38 eV on average (70% of their mean size), and too low in 16. Against seven measured activation energies of eliminations from silanes, halodisilanes and germanes in the gas, r²SCAN+rVV10 with zero-point terms was off by 0.18 eV on average (8%), and missed our mark on the changes between like reactions (0.28 eV off, or about 100% of their mean size). On those molecules ωB97M-V (7%) and CCSD(T) (5%) met our marks. The highest step of one atom's removal didn't predict the measured activation energies of eight whole etches of Si and SiO₂, and missed our mark. Three of those, all by halogens or their atoms, had a stage for which no path to a stable product was found, and the other five were off by 0.8 eV on average (about 80%). RPBE has no dispersion term, so can put a state that dispersion binds, as it does a large adsorbed molecule, far too high. The methods' agreement is therefore also counted without it. A value “on a cluster” is a hybrid's on the slab, corrected to the named method on a cluster that is cut from it, and so isn't independent of that hybrid's."], "members": [{"member": "1 CH₂, bond to *CH₂ (a back bond)", "r²SCAN+rVV10": 0.81, "CCSD(T) on a cluster": 1.32, "HSE06-D3(BJ)": 1.1, "rev-vdW-DF2": 1.0, "RPBE": 1.85, "ωB97M-V": 1.15}, {"member": "1 NH, bond to *NH (a back bond)", "note": "The bond may stay as a dative one, so this is an addition across it.", "r²SCAN+rVV10": -0.41, "CCSD(T) on a cluster": -0.01, "HSE06-D3(BJ)": -0.12, "rev-vdW-DF2": -0.24, "RPBE": 0.7, "ωB97M-V": -0.15}, {"member": "1 S, bond to *O (a back bond)", "r²SCAN+rVV10": -0.17, "CCSD(T) on a cluster": 0.22, "HSE06-D3(BJ)": 0.08, "rev-vdW-DF2": 0.0, "RPBE": 0.91, "ωB97M-V": 0.05}, {"member": "2 CH₂, bond to *CH₂ (a back bond)", "r²SCAN+rVV10": 0.73, "CCSD(T) on a cluster": 1.23, "HSE06-D3(BJ)": 1.03, "rev-vdW-DF2": 0.91, "RPBE": 1.77, "ωB97M-V": 1.05}, {"member": "2 NH, bond to *NH (a back bond)", "note": "The bond may stay as a dative one, so this is an addition across it.", "r²SCAN+rVV10": -0.45, "CCSD(T) on a cluster": -0.07, "HSE06-D3(BJ)": -0.25, "rev-vdW-DF2": -0.36, "RPBE": 0.38, "ωB97M-V": -0.2}, {"member": "3 NH, bond to *NH (a back bond)", "note": "Its own record lists a doubt.", "r²SCAN+rVV10": -0.26, "CCSD(T) on a cluster": 0.14, "HSE06-D3(BJ)": -0.06, "rev-vdW-DF2": -0.19, "RPBE": 0.56, "ωB97M-V": 0.04}, {"member": "none, bond to *O (a back bond)", "note": "Its own record lists a doubt.", "r²SCAN+rVV10": -0.07, "CCSD(T) on a cluster": 0.32, "HSE06-D3(BJ)": 0.21, "rev-vdW-DF2": 0.11, "RPBE": 1.08, "ωB97M-V": 0.18}], "agreement": {"margin": 0.03, "all methods but CCSD(T) on a cluster and RPBE": {"on_each_member's_sign": {"agree": 4, "disagree": 3}, "on_each_pair's_order": {"agree": 20, "disagree": 0, "too_close_to_tell": 1}}, "all methods": {"on_each_member's_sign": {"agree": 2, "disagree": 5}, "on_each_pair's_order": {"agree": 19, "disagree": 1, "too_close_to_tell": 1}}, "HSE06-D3(BJ) against r²SCAN+rVV10": {"on_each_member's_sign": {"agree": 5, "disagree": 2}, "on_each_pair's_order": {"agree": 21, "disagree": 0}, "mean_difference": 0.259, "mean_absolute_difference_as_percent_of_the_mean_size": 62.4, "mean_absolute_difference_in_changes_between_members_as_percent_of_their_mean_size": 8.3}, "rev-vdW-DF2 against r²SCAN+rVV10": {"on_each_member's_sign": {"agree": 5, "disagree": 1, "too_close_to_tell": 1}, "on_each_pair's_order": {"agree": 21, "disagree": 0}, "mean_difference": 0.15, "mean_absolute_difference_as_percent_of_the_mean_size": 36.2, "mean_absolute_difference_in_changes_between_members_as_percent_of_their_mean_size": 8.8}, "ωB97M-V against r²SCAN+rVV10": {"on_each_member's_sign": {"agree": 4, "disagree": 3}, "on_each_pair's_order": {"agree": 20, "disagree": 0, "too_close_to_tell": 1}, "mean_difference": 0.277, "mean_absolute_difference_as_percent_of_the_mean_size": 66.9, "mean_absolute_difference_in_changes_between_members_as_percent_of_their_mean_size": 8.8}, "CCSD(T) on a cluster against r²SCAN+rVV10": {"on_each_member's_sign": {"agree": 3, "disagree": 3, "too_close_to_tell": 1}, "on_each_pair's_order": {"agree": 21, "disagree": 0}, "mean_difference": 0.424, "mean_absolute_difference_as_percent_of_the_mean_size": 102.4, "mean_absolute_difference_in_changes_between_members_as_percent_of_their_mean_size": 9.9}, "RPBE against r²SCAN+rVV10": {"on_each_member's_sign": {"agree": 2, "disagree": 5}, "on_each_pair's_order": {"agree": 20, "disagree": 1}, "mean_difference": 1.01, "mean_absolute_difference_as_percent_of_the_mean_size": 243.8, "mean_absolute_difference_in_changes_between_members_as_percent_of_their_mean_size": 25.4}}}, {"quantity": "the adsorption energy, in eV", "methods_and_checks": ["Plane-wave PAW DFT on slabs in the DFT code, with no zero-point terms. A learned potential proposed the structures, r²SCAN+rVV10 converged them, and any other method is a single point on those. Where 17 saddles from the same search were set against experiments, mostly for small molecules on silicon and metals, r²SCAN+rVV10's energy from the gas was off by 0.38 eV on average (70% of their mean size), and too low in 16. Against seven measured activation energies of eliminations from silanes, halodisilanes and germanes in the gas, r²SCAN+rVV10 with zero-point terms was off by 0.18 eV on average (8%), and missed our mark on the changes between like reactions (0.28 eV off, or about 100% of their mean size). On those molecules ωB97M-V (7%) and CCSD(T) (5%) met our marks. The highest step of one atom's removal didn't predict the measured activation energies of eight whole etches of Si and SiO₂, and missed our mark. Three of those, all by halogens or their atoms, had a stage for which no path to a stable product was found, and the other five were off by 0.8 eV on average (about 80%). RPBE has no dispersion term, so can put a state that dispersion binds, as it does a large adsorbed molecule, far too high. The methods' agreement is therefore also counted without it. A value “on a cluster” is a hybrid's on the slab, corrected to the named method on a cluster that is cut from it, and so isn't independent of that hybrid's."], "members": [{"member": "1 CH₂, bond to *CH₂ (a back bond)", "r²SCAN+rVV10": -1.31, "CCSD(T) on a cluster": -1.15, "HSE06-D3(BJ)": -1.25, "rev-vdW-DF2": -1.24, "RPBE": -0.76, "ωB97M-V": -1.18}, {"member": "1 NH, bond to *NH (a back bond)", "note": "The bond may stay as a dative one, so this is an addition across it.", "r²SCAN+rVV10": -1.35, "CCSD(T) on a cluster": -1.15, "HSE06-D3(BJ)": -1.26, "rev-vdW-DF2": -1.24, "RPBE": -0.74, "ωB97M-V": -1.2}, {"member": "1 S, bond to *O (a back bond)", "r²SCAN+rVV10": -1.31, "CCSD(T) on a cluster": -1.07, "HSE06-D3(BJ)": -1.19, "rev-vdW-DF2": -1.19, "RPBE": -0.6, "ωB97M-V": -1.13}, {"member": "2 CH₂, bond to *CH₂ (a back bond)", "r²SCAN+rVV10": -1.36, "CCSD(T) on a cluster": -1.18, "HSE06-D3(BJ)": -1.29, "rev-vdW-DF2": -1.28, "RPBE": -0.78, "ωB97M-V": -1.22}, {"member": "2 NH, bond to *NH (a back bond)", "note": "The bond may stay as a dative one, so this is an addition across it.", "r²SCAN+rVV10": -1.31, "CCSD(T) on a cluster": -1.1, "HSE06-D3(BJ)": -1.21, "rev-vdW-DF2": -1.2, "RPBE": -0.64, "ωB97M-V": -1.14}, {"member": "3 NH, bond to *NH (a back bond)", "note": "Its own record lists a doubt.", "r²SCAN+rVV10": -1.35, "CCSD(T) on a cluster": -1.15, "HSE06-D3(BJ)": -1.25, "rev-vdW-DF2": -1.22, "RPBE": -0.72, "ωB97M-V": -1.21}, {"member": "none, bond to *O (a back bond)", "note": "Its own record lists a doubt.", "r²SCAN+rVV10": -1.33, "CCSD(T) on a cluster": -1.15, "HSE06-D3(BJ)": -1.26, "rev-vdW-DF2": -1.25, "RPBE": -0.76, "ωB97M-V": -1.19}], "agreement": {"margin": 0.03, "all methods but CCSD(T) on a cluster and RPBE": {"on_each_member's_sign": {"agree": 7, "disagree": 0}, "on_each_pair's_order": {"agree": 5, "disagree": 0, "too_close_to_tell": 16}}, "all methods": {"on_each_member's_sign": {"agree": 7, "disagree": 0}, "on_each_pair's_order": {"agree": 4, "disagree": 1, "too_close_to_tell": 16}}, "HSE06-D3(BJ) against r²SCAN+rVV10": {"on_each_member's_sign": {"agree": 7, "disagree": 0}, "on_each_pair's_order": {"agree": 7, "disagree": 0, "too_close_to_tell": 14}, "mean_difference": 0.0871, "mean_absolute_difference_as_percent_of_the_mean_size": 6.5, "mean_absolute_difference_in_changes_between_members_as_percent_of_their_mean_size": null}, "rev-vdW-DF2 against r²SCAN+rVV10": {"on_each_member's_sign": {"agree": 7, "disagree": 0}, "on_each_pair's_order": {"agree": 5, "disagree": 0, "too_close_to_tell": 16}, "mean_difference": 0.1, "mean_absolute_difference_as_percent_of_the_mean_size": 7.5, "mean_absolute_difference_in_changes_between_members_as_percent_of_their_mean_size": null}, "ωB97M-V against r²SCAN+rVV10": {"on_each_member's_sign": {"agree": 7, "disagree": 0}, "on_each_pair's_order": {"agree": 7, "disagree": 0, "too_close_to_tell": 14}, "mean_difference": 0.15, "mean_absolute_difference_as_percent_of_the_mean_size": 11.3, "mean_absolute_difference_in_changes_between_members_as_percent_of_their_mean_size": null}, "CCSD(T) on a cluster against r²SCAN+rVV10": {"on_each_member's_sign": {"agree": 7, "disagree": 0}, "on_each_pair's_order": {"agree": 6, "disagree": 0, "too_close_to_tell": 15}, "mean_difference": 0.196, "mean_absolute_difference_as_percent_of_the_mean_size": 14.7, "mean_absolute_difference_in_changes_between_members_as_percent_of_their_mean_size": null}, "RPBE against r²SCAN+rVV10": {"on_each_member's_sign": {"agree": 7, "disagree": 0}, "on_each_pair's_order": {"agree": 6, "disagree": 1, "too_close_to_tell": 14}, "mean_difference": 0.617, "mean_absolute_difference_as_percent_of_the_mean_size": 46.4, "mean_absolute_difference_in_changes_between_members_as_percent_of_their_mean_size": null}}}, {"quantity": "the reaction energy, in eV", "methods_and_checks": ["Plane-wave PAW DFT on slabs in the DFT code, with no zero-point terms. A learned potential proposed the structures, r²SCAN+rVV10 converged them, and any other method is a single point on those. Where 17 saddles from the same search were set against experiments, mostly for small molecules on silicon and metals, r²SCAN+rVV10's energy from the gas was off by 0.38 eV on average (70% of their mean size), and too low in 16. Against seven measured activation energies of eliminations from silanes, halodisilanes and germanes in the gas, r²SCAN+rVV10 with zero-point terms was off by 0.18 eV on average (8%), and missed our mark on the changes between like reactions (0.28 eV off, or about 100% of their mean size). On those molecules ωB97M-V (7%) and CCSD(T) (5%) met our marks. The highest step of one atom's removal didn't predict the measured activation energies of eight whole etches of Si and SiO₂, and missed our mark. Three of those, all by halogens or their atoms, had a stage for which no path to a stable product was found, and the other five were off by 0.8 eV on average (about 80%). RPBE has no dispersion term, so can put a state that dispersion binds, as it does a large adsorbed molecule, far too high. The methods' agreement is therefore also counted without it. A value “on a cluster” is a hybrid's on the slab, corrected to the named method on a cluster that is cut from it, and so isn't independent of that hybrid's."], "members": [{"member": "1 CH₂, bond to *CH₂ (a back bond)", "note": "It's to the lowest product found. The path's own is -0.57 eV in r²SCAN+rVV10.", "r²SCAN+rVV10": -0.65, "CCSD(T) on a cluster": -0.59, "HSE06-D3(BJ)": -0.44, "rev-vdW-DF2": -0.37, "RPBE": 0.18, "ωB97M-V": -0.56}, {"member": "1 NH, bond to *NH (a back bond)", "note": "The bond may stay as a dative one, so this is an addition across it.", "r²SCAN+rVV10": -0.61, "CCSD(T) on a cluster": -0.43, "HSE06-D3(BJ)": -0.44, "rev-vdW-DF2": -0.43, "RPBE": 0.01, "ωB97M-V": -0.49}, {"member": "1 S, bond to *O (a back bond)", "note": "It's to the lowest product found, which is at another bond or site than the path. The path's own is +0.03 eV in r²SCAN+rVV10.", "r²SCAN+rVV10": -0.34, "CCSD(T) on a cluster": -0.23, "HSE06-D3(BJ)": -0.21, "rev-vdW-DF2": -0.26, "RPBE": -0.03, "ωB97M-V": -0.29}, {"member": "2 CH₂, bond to *CH₂ (a back bond)", "r²SCAN+rVV10": -1.07, "CCSD(T) on a cluster": -1.0, "HSE06-D3(BJ)": -0.83, "rev-vdW-DF2": -0.81, "RPBE": -0.26, "ωB97M-V": -0.98}, {"member": "2 NH, bond to *NH (a back bond)", "note": "The bond may stay as a dative one, so this is an addition across it. It's to the lowest product found. The path's own is -0.42 eV in r²SCAN+rVV10.", "r²SCAN+rVV10": -0.61, "CCSD(T) on a cluster": -0.45, "HSE06-D3(BJ)": -0.43, "rev-vdW-DF2": -0.41, "RPBE": 0.03, "ωB97M-V": -0.5}, {"member": "3 NH, bond to *NH (a back bond)", "note": "Its own record lists a doubt. It's to the lowest product found, which is at another bond or site than the path.", "r²SCAN+rVV10": -0.73, "CCSD(T) on a cluster": -0.64, "HSE06-D3(BJ)": -0.58, "rev-vdW-DF2": -0.62, "RPBE": -0.31, "ωB97M-V": -0.67}, {"member": "none, bond to *O (a back bond)", "note": "Its own record lists a doubt. It's to the lowest product found, which is at another bond or site than the path. The path's own is +0.08 eV in r²SCAN+rVV10.", "r²SCAN+rVV10": -0.47, "CCSD(T) on a cluster": -0.36, "HSE06-D3(BJ)": -0.32, "rev-vdW-DF2": -0.36, "RPBE": -0.06, "ωB97M-V": -0.42}], "agreement": {"margin": 0.03, "all methods but CCSD(T) on a cluster and RPBE": {"on_each_member's_sign": {"agree": 7, "disagree": 0}, "on_each_pair's_order": {"agree": 17, "disagree": 2, "too_close_to_tell": 2}}, "all methods": {"on_each_member's_sign": {"agree": 3, "disagree": 1, "too_close_to_tell": 3}, "on_each_pair's_order": {"agree": 10, "disagree": 9, "too_close_to_tell": 2}}, "HSE06-D3(BJ) against r²SCAN+rVV10": {"on_each_member's_sign": {"agree": 7, "disagree": 0}, "on_each_pair's_order": {"agree": 18, "disagree": 0, "too_close_to_tell": 3}, "mean_difference": 0.176, "mean_absolute_difference_as_percent_of_the_mean_size": 27.5, "mean_absolute_difference_in_changes_between_members_as_percent_of_their_mean_size": 17.5}, "rev-vdW-DF2 against r²SCAN+rVV10": {"on_each_member's_sign": {"agree": 7, "disagree": 0}, "on_each_pair's_order": {"agree": 17, "disagree": 2, "too_close_to_tell": 2}, "mean_difference": 0.174, "mean_absolute_difference_as_percent_of_the_mean_size": 27.2, "mean_absolute_difference_in_changes_between_members_as_percent_of_their_mean_size": 36.0}, "ωB97M-V against r²SCAN+rVV10": {"on_each_member's_sign": {"agree": 7, "disagree": 0}, "on_each_pair's_order": {"agree": 20, "disagree": 0, "too_close_to_tell": 1}, "mean_difference": 0.0814, "mean_absolute_difference_as_percent_of_the_mean_size": 12.7, "mean_absolute_difference_in_changes_between_members_as_percent_of_their_mean_size": 13.1}, "CCSD(T) on a cluster against r²SCAN+rVV10": {"on_each_member's_sign": {"agree": 7, "disagree": 0}, "on_each_pair's_order": {"agree": 20, "disagree": 0, "too_close_to_tell": 1}, "mean_difference": 0.111, "mean_absolute_difference_as_percent_of_the_mean_size": 17.4, "mean_absolute_difference_in_changes_between_members_as_percent_of_their_mean_size": 20.4}, "RPBE against r²SCAN+rVV10": {"on_each_member's_sign": {"agree": 3, "disagree": 1, "too_close_to_tell": 3}, "on_each_pair's_order": {"agree": 10, "disagree": 9, "too_close_to_tell": 2}, "mean_difference": 0.577, "mean_absolute_difference_as_percent_of_the_mean_size": 90.2, "mean_absolute_difference_in_changes_between_members_as_percent_of_their_mean_size": 93.8}}}]}